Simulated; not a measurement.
{"formula": "SrTiO3", "space_group": "P4mm", "property": "Pockels effect", "method": {"name": "r²SCAN perturbation theory for χ⁽²⁾, the Raman tensors, the Born charges and the vibrations at Γ, in a clamped cell at 0 K and at low optical frequency", "program": "The DFT code, with our own scripts for combining those by Veithen, Gonze and Ghosez's formula", "known_error": "In our tests of χ⁽²⁾, from which the electrons' part follows, on 17 crystals with gaps over 1.5 eV in r²SCAN, a main entry was typically 15% from the one measured with infrared light and at worst 3 times it, in NaNO₂, and small entries were far rougher."}, "notes": ["The electrons' response keeps r²SCAN's own gap, which is about 2.3 eV on its k-mesh, though a mesh can miss the band edges. The electrons' part of r doesn't rest on the vibrations, and is given for its own best directions.", "The remaining notes are on the crystal's structure and ground state.", "The gap in r²SCAN is typically 20 to 30% too narrow, by our tests."], "values": {"largest_r_pm_per_V": null, "largest_n3r_pm_per_V": null, "largest_n3r_over_the_permittivity_along_the_field_pm_per_V": null, "largest_electrons_part_pm_per_V": 1.61, "refractive_indices_for_light_polarised": {"across c": 2.364, "along c": 2.327}}, "measured": ["The measured refractive index is 2.264, for light of 2,000 nm, by minimum deviation in a prism, on a single crystal, for the crystal whose published structure has space group Pm-3m (Bond, Journal of Applied Physics, 1965).", "An index that is measured with visible or near-infrared light lies above its long-wavelength limit, and the more so the nearer the light is to the gap.", "Measured on SrTiO3 (cubic, Pm-3m): refractive index 2.409 (at 589 nm, synthetic).", "Measured on SrTiO3 (cubic, Pm-3m): refractive index 2.4082 (at 589 nm).", "Measured on SrTiO3 (Pm-3m): refractive index 2.41 (visible light).", "Measured on SrTiO3 (Pm-3m): refractive index 2.4254 (at 560 nm, 293 K).", "Measured on SrTiO3 (Pm-3m): refractive index 2.2907 (at 1400 nm).", "Measured on SrTiO3 (Pm-3m): refractive index 2.49 (average index)."], "structure": {"cell": {"a": 3.904, "c": 3.922}, "sites": [["Sr", "1a", 0, 0, 0], ["Ti", "1b", 0.5, 0.5, 0.4965], ["O", "1b", 0.5, 0.5, 0.0161], ["O", "2c", 0.5, 0, 0.516]], "relaxed_in": "r²SCAN", "starting_structure": "a calculated one from the Open Quantum Materials Database"}, "ground_state": {"method": "r²SCAN", "program": "dft", "energy_above_hull_meV_per_atom": 0, "magnetic_order": "none"}, "notes_on_the_results": {"notes": ["No r is given. A polar vibration, at 51i cm⁻¹, is too near zero to tell whether the crystal would distort, since for such a vibration a real frequency under 55 cm⁻¹ can't be told from an imaginary one. That vibration's kinetic energy is 69% O and 25% Ti."]}, "run_times": {"this_property": ["r²SCAN DFPT Raman tensors and χ⁽²⁾ with their ground state (5 atoms, 6×6×6 k-mesh, further k-points of its own for the field's response): 27 s on 16 vCPUs (AMD EPYC).", "r²SCAN DFPT Γ-point phonons, permittivity and Born charges with their ground state (5 atoms, 250 k-points, further k-points of its own for the field's response): 21 s on 4 vCPUs (AMD EPYC).", "Together these used 8.6 vCPU-minutes."]}}